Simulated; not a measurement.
{"formula": "FrCuHfSe3", "space_group": "P2_1/m", "property": "relaxed structure and formation energy", "method": {"name": "r²SCAN+rVV10", "program": "dft", "known_error": "On compounds with a large volume per atom in our tests, it missed measured formation enthalpies by 0.06 eV per atom and volumes by 1.7% on average."}, "notes": ["The values with spin–orbit coupling rest on a further run, with no atom moved. All the others leave it out.", "The hull is built from a list of measured and predicted phases of these elements, in the same method. Most of those were relaxed by a learned potential and then loosely by DFT, which in a few left the potential's cell as it was.", "A label such as Se1 counts that element's sites, in the structure's order.", "Our list of phases has no other structure of this formula, so none was compared.", "Nearly all the compounds of Fr from which the hull is built are copies of like elements' compounds, so a missing competing phase is likelier than usual.", "Francium has no stable isotope, so this crystal is radioactive.", "r²SCAN+rVV10 puts Cu's and Ag's filled d levels too high, so such a compound's gap is typically 0.6 to 1.1 eV too narrow, and can close."], "caution": "Some of these results are doubtful; see the notes after them.", "values": {"formation_energy_eV_per_atom": -1.283, "energy_above_hull_meV_per_atom": 0, "band_gap_eV": 0.56, "gap_is_direct": false, "least_direct_gap_eV": 0.62, "density_g_per_cm3": 7.02, "volume_Å3_per_atom": 27.66, "magnetic_order": "none", "formation_energy_with_spin_orbit_eV_per_atom": -1.282, "band_gap_with_spin_orbit_eV": 0.55, "least_direct_gap_with_spin_orbit_eV": 0.61, "dimensions_of_bonding": 3, "is_polar": false, "nearest_neighbours_Å": {"Cu–Se": 2.43, "Hf–Se": 2.59, "Fr–Se": 3.6}, "neighbours": {"Fr": "8 Se (7 at 3.60 to 3.76 and 1 at 4.63 Å), 2 Fr at 3.91 Å and 3 Cu (1 at 4.26 and 2 at 4.28 Å) [4 more Se at 5.31 to 5.43 Å]", "Cu": "4 Se (1 at 2.43, 2 at 2.46 and 1 at 2.50 Å), 2 Cu at 2.76 Å and 2 Hf at 3.10 Å [CuSe₄ tetrahedron, angles 105 to 113°]", "Hf": "6 Se at 2.59 to 2.75 Å and 2 Cu at 3.10 Å [HfSe₆ octahedron, angles 83 to 99°]", "Se1": "1 Cu at 2.43 Å, 2 Hf at 2.68 Å and 3 Fr (2 at 3.65 and 1 at 3.76 Å)", "Se2": "3 Hf (2 at 2.71 and 1 at 2.75 Å) and 2 Fr at 3.60 Å", "Se3": "3 Cu (2 at 2.46 and 1 at 2.50 Å), 1 Hf at 2.59 Å and 3 Fr (2 at 3.61 and 1 at 4.63 Å)"}, "shortest_distances_of_other_pairs_Å": {"Hf–Hf": 3.91}, "lowest_mixture_of_other_formulas": [{"formula": "Fr2Cu2HfSe4", "space_group": "C222", "share_of_atoms": 0.75, "formation_energy_eV_per_atom": -1.127, "structure_is_by_analogy": true}, {"formula": "HfSe2", "space_group": "P-3m1", "share_of_atoms": 0.25, "formation_energy_eV_per_atom": -1.545, "structure_is_from": "the Materials Project"}], "energy_above_that_mixture_meV_per_atom": -51}, "structure": {"cell": {"a": 9.383, "b": 3.911, "c": 10.096, "beta": 116.35}, "sites": [["Fr", "2e", 0.2392, 0.25, 0.265], ["Cu", "2e", 0.0821, 0.25, 0.6014], ["Hf", "2e", 0.689, 0.25, 0.1619], ["Se", "2e", 0.126, 0.25, 0.8576], ["Se", "2e", 0.5207, 0.25, 0.8593], ["Se", "2e", 0.7875, 0.25, 0.4457]], "relaxed_in": "r²SCAN+rVV10", "before_relaxation": {"source": "a guess, made by putting other elements into another crystal's structure, with its cell estimated from like compounds, by learned potentials and a fit to DFT's volumes", "space_group": "P2_1/m", "cell": {"a": 9.45, "b": 3.961, "c": 10.188, "beta": 115.79}, "sites": [["Fr", "2e", 0.2324, 0.25, 0.2593], ["Cu", "2e", 0.0817, 0.25, 0.5967], ["Hf", "2e", 0.6876, 0.25, 0.1659], ["Se", "2e", 0.1266, 0.25, 0.8528], ["Se", "2e", 0.5242, 0.25, 0.8618], ["Se", "2e", 0.7847, 0.25, 0.4481]]}}, "notes_on_the_results": {"notes": ["DFT reaches this structure both by itself and after a learned potential has taken the relaxation's first steps. No distortion of lower symmetry was looked for, except any that an order of spins or orbitals brings, so the crystal may be unstable against one.", "With a gap as narrow as this crystal's, r²SCAN+rVV10 can put the wrong valley lowest, as it does in Ge.", "Through its 4 Se, Cu shares edges with 2 Cu and 2 Hf, and corners with 2 Cu (Cu–Se–Cu 105°) and 1 Hf. Through its 6 Se, Hf shares edges with 2 Cu and 4 Hf, and a corner with 1 Cu. That count leaves out Fr.", "The formation energy is relative to bcc Fr (a calculated form, as the solid has never been made), fcc Cu, hcp Hf and trigonal Se.", "The relaxed crystal is itself among the listed phases, one built by analogy with a form of CsCuHfSe₃.", "No moments survive from a start with parallel spins.", "The band gap is indirect, from Γ to the zone-boundary point k = (0, 0, 0.5). The least direct gap lies at Γ. Here k is in the reciprocal axes of the conventional cell."]}, "run_times": {"relaxation_and_ground_state": ["The learned potential PET-MAD, first guess at the structure, which DFT may not use (12 atoms): 13 s on 4 vCPUs (Intel Xeon).", "r²SCAN+rVV10 single point, 3 runs (12 atoms): from 64 s (40 k-points) to 2.2 min (32 k-points, spin-polarised) on 4 vCPUs (Intel Xeon), summing to 5.3 min.", "r²SCAN+rVV10 single point, 3 runs (12 atoms): from 24 s (120 k-points) to 31 s (128 k-points) on 16 vCPUs (Intel Xeon), summing to 84 s.", "r²SCAN+rVV10 relaxation, 2 runs (12 atoms): 74 s (32 k-points, 5 steps) and 2.4 min (60 k-points, 9 steps) on 16 vCPUs (Intel Xeon).", "r²SCAN+rVV10 single point with band energies, 2 runs (12 atoms, 72 k-points): 26 s (bands at 10 k-points) and 47 s (bands at 127 k-points) on 16 vCPUs (Intel Xeon).", "r²SCAN+rVV10+SOC single point with band energies (12 atoms, 40 k-points, bands at 14 k-points): 2.5 min on 16 vCPUs (Intel Xeon).", "Together these used 2.7 vCPU-hours."]}}